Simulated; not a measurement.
{"material": "amorphous Si₅₄N₂₁H₁₄C₁₁ at 2.229 g/cm³", "family": "covalent amorphous films", "design": {"base": "Si", "second": "N", "second_percent": 21, "third": "C", "third_percent": 11, "fourth": "H", "fourth_percent": 14, "packing": 88}, "nominal_atomic_percent": {"C": 11.0, "H": 14.0, "N": 21.0, "Si": 54.0}, "method": "One cell of this glass, which learned potentials quenched from the melt and DFT then relaxed. One cell's values scatter about the glass's. Springs hindered gas molecules from forming while it was hot, and where there is Si they also hinder any O from bonding to C or H. The density is an input. So fast a quench leaves far more dangling bonds than a real film has, and the composition may really crystallise or unmix. VASP then calculated the cells in r²SCAN+rVV10 at one k-point, without spin. A cell counts as relaxed if no force is over 0.15 eV/Å. A learned potential proposes how the ions follow a strain or a field, and directions in which it slides are pinned. That can leave one cell's modulus a fifth too high. The moduli are Voigt's averages, an upper bound. Neighbours are counted within 0.4 Å of the sum of their covalent radii but not across four-membered rings, and their means are over the atoms other than hydrogen. The mean bond length averages each kind of bond's median, and leaves out bonds to hydrogen. The formation energy is from the elements' crystals and molecules, whose runs had their own cutoff and k-meshes, with no correction. The electrons' responses are plain r²SCAN's. The spectrum is of independent electrons on a finer mesh, with the empty bands raised by HSE06's shift. The index is at 633 nm, from ε∞ in a finite field, with that spectrum's dispersion. A defect's absorption can pull a cell's index below √ε∞.", "check_against_measurements": {"summary": "Against measurements on deposited films, at their measured densities, this method's mean error, and its root-mean-square error in a change, were: Young's modulus 15% high and 31% (9 cases, and 4 with no value); index 31% high and 76% (10 cases, and 7 with no value); dielectric constant κ 4% low and 23% (13 cases, and 1 with no value). Over amorphous materials of all sorts, they were 1% high and 2% for 50 bond lengths, and 1% high and 13% for 53 coordination numbers. The index did no better than predicting no change. No formation energy or thermal conductivity was compared.", "properties": {"Young's modulus": {"bar": "missed, with an error in a change of 31%, against a bar of 22% and 143% for predicting no change", "least_change_taken_as_resolved": "37%"}, "dielectric constant κ": {"bar": "missed, with an error in a change of 23%, against a bar of 15% and 40% for predicting no change", "least_change_taken_as_resolved": "27%"}, "mean bond length": {"bar": "missed, with an error in a change of 2.7% among films, against a bar of 2% and 22% for predicting no change", "least_change_taken_as_resolved": "4%"}, "mean coordination number": {"bar": "missed, with an error in a change of 13% (15% among films), against a bar of 10% and 69% for predicting no change", "least_change_taken_as_resolved": "17%"}}, "failed": {"refractive index": "an error in a change of 76%, against a bar of 3.5% and 18% for predicting no change"}}, "doubts": ["Its gap in r²SCAN is under 0.25 eV on the spectrum's finer mesh, and defect levels often inflate such a cell's ε∞, which here is 8.8."], "atoms_in_the_cell": {"C": 13, "H": 16, "N": 24, "Si": 62}, "density_g_per_cm3": 2.229, "youngs_modulus_gpa": 117.458, "mean_coordination": 3.677, "mean_bond_length_angstrom": 2.018, "formation_energy_ev_per_atom": -0.187, "pressure_gpa": -1.449, "static_dielectric_constant": 11.888, "refractive_index": 2.979, "bulk_modulus_gpa": 75.868, "shear_modulus_gpa": 47.287, "electronic_dielectric_constant": 8.81, "hse06_gap_between_levels_at_gamma_ev": 0.599, "failures": [], "structure_from_the_learned_potential": {"cubic_cell_side_angstrom": 11.878, "positions_angstrom": {"C": [[9.532, 9.038, 2.826], [0.634, 9.525, 3.116], [0.411, 9.709, 4.608], [9.452, 11.843, 5.095], [10.467, 11.079, 1.202], [1.967, 10.441, 7.183], [6.518, 10.272, 11.02], [11.319, 4.399, 0.266], [0.114, 7.822, 11.381], [7.424, 9.132, 10.478], [0.024, 8.127, 0.935], [10.856, 3.473, 6.879], [0.632, 3.088, 9.577]], "H": [[8.018, 4.052, 11.314], [8.226, 8.888, 11.187], [9.985, 3.986, 6.466], [7.945, 9.404, 9.554], [8.116, 6.205, 1.077], [9.731, 1.016, 5.287], [1.46, 3.278, 8.876], [8.22, 0.726, 3.625], [11.743, 3.831, 6.352], [11.285, 7.04, 11.065], [0.04, 8.762, 5.019], [6.943, 8.45, 1.291], [8.906, 8.379, 2.204], [10.103, 3.286, 3.071], [10.776, 2.409, 6.654], [10.369, 4.916, 0.487]], "N": [[0.113, 0.527, 8.472], [11.358, 8.222, 8.715], [10.749, 10.333, 7.053], [10.595, 10.478, 9.974], [1.905, 5.391, 11.175], [2.214, 0.807, 10.328], [11.544, 0.885, 11.367], [4.19, 9.764, 9.079], [9.588, 2.965, 9.438], [0.108, 1.417, 2.651], [2.738, 1.283, 7.595], [8.814, 11.801, 3.787], [9.087, 0.332, 8.127], [11.347, 5.334, 9.263], [1.483, 11.433, 0.988], [7.232, 2.295, 9.485], [8.798, 0.478, 10.911], [0.487, 0.475, 5.606], [1.501, 10.016, 10.153], [7.598, 11.009, 1.422], [3.788, 10.82, 11.636], [6.276, 1.204, 0.029], [4.895, 0.55, 9.607], [0.01, 3.62, 1.089]], "Si": [[6.357, 7.573, 10.064], [1.102, 7.817, 2.349], [0.609, 1.33, 9.982], [8.112, 3.801, 9.85], [6.387, 9.795, 0.989], [1.08, 4.191, 4.167], [8.709, 1.426, 9.421], [1.158, 0.78, 3.963], [2.473, 9.597, 8.704], [1.336, 0.254, 7.193], [5.54, 1.666, 1.529], [3.409, 1.384, 9.218], [2.918, 7.446, 5.329], [5.641, 3.301, 6.24], [4.081, 9.927, 1.219], [4.24, 7.981, 3.466], [6.73, 5.89, 1.542], [0.998, 6.453, 4.382], [10.982, 3.678, 8.699], [3.537, 4.769, 11.367], [7.394, 7.887, 5.256], [5.232, 8.618, 8.263], [4.091, 6.765, 7.299], [7.408, 11.786, 11.746], [11.811, 9.201, 10.084], [5.073, 6.56, 11.863], [11.182, 11.022, 5.485], [10.519, 8.63, 7.257], [4.339, 3.534, 9.633], [0.471, 4.626, 10.585], [3.301, 7.743, 1.132], [1.835, 10.844, 2.612], [5.8, 1.855, 10.333], [7.376, 5.85, 8.822], [2.074, 9.649, 5.615], [8.202, 11.631, 6.648], [3.23, 1.769, 4.206], [6.211, 3.748, 2.289], [6.101, 6.644, 3.723], [8.412, 7.434, 7.315], [2.173, 11.22, 11.272], [5.412, 4.847, 7.947], [11.1, 9.427, 1.872], [0.029, 6.617, 8.239], [11.536, 3.104, 2.706], [4.878, 10.803, 10.277], [3.932, 3.341, 1.296], [9.01, 10.822, 2.397], [7.055, 9.438, 6.953], [3.195, 3.919, 3.39], [11.036, 6.876, 5.81], [3.951, 10.369, 3.665], [0.009, 0.452, 1.168], [3.906, 1.707, 6.375], [10.615, 11.35, 8.428], [5.175, 0.547, 3.653], [6.172, 0.971, 5.87], [2.284, 7.263, 8.658], [10.278, 11.564, 11.294], [9.497, 8.166, 4.496], [1.914, 7.147, 11.022], [5.264, 4.505, 4.287]]}}, "structure_relaxed_by_dft": {"cubic_cell_side_angstrom": 11.878, "positions_angstrom": {"C": [[9.524, 9.083, 2.847], [0.626, 9.494, 3.139], [0.41, 9.71, 4.623], [9.465, 11.85, 5.099], [10.474, 11.096, 1.209], [1.977, 10.457, 7.189], [6.541, 10.266, 11.002], [11.304, 4.43, 0.271], [0.116, 7.827, 11.39], [7.449, 9.103, 10.484], [0.028, 8.138, 0.949], [10.731, 3.492, 6.896], [0.623, 3.077, 9.583]], "H": [[7.948, 4.059, 11.33], [8.261, 8.883, 11.197], [9.836, 4.033, 6.564], [7.965, 9.362, 9.549], [8.102, 6.205, 1.014], [9.77, 1.016, 5.312], [1.443, 3.285, 8.874], [8.277, 0.811, 3.63], [11.59, 3.822, 6.302], [11.314, 7.009, 11.095], [0.058, 8.758, 5.049], [6.962, 8.464, 1.326], [8.858, 8.467, 2.21], [10.117, 3.292, 3.067], [10.587, 2.426, 6.694], [10.304, 4.875, 0.454]], "N": [[0.112, 0.518, 8.465], [11.333, 8.209, 8.715], [10.742, 10.313, 7.048], [10.599, 10.475, 9.972], [1.936, 5.365, 11.172], [2.218, 0.792, 10.321], [11.552, 0.879, 11.361], [4.2, 9.745, 9.078], [9.596, 2.973, 9.474], [0.13, 1.447, 2.63], [2.73, 1.32, 7.597], [8.83, 11.851, 3.786], [9.092, 0.333, 8.12], [11.39, 5.337, 9.251], [1.491, 11.419, 0.991], [7.235, 2.297, 9.47], [8.807, 0.481, 10.899], [0.497, 0.487, 5.599], [1.51, 10.002, 10.149], [7.613, 11.021, 1.404], [3.811, 10.835, 11.624], [6.269, 1.195, 11.876], [4.898, 0.541, 9.58], [0.031, 3.695, 1.117]], "Si": [[6.372, 7.553, 10.076], [1.049, 7.768, 2.392], [0.615, 1.32, 9.974], [8.11, 3.801, 9.866], [6.42, 9.8, 0.97], [1.109, 4.088, 4.333], [8.718, 1.437, 9.414], [1.166, 0.798, 3.943], [2.482, 9.602, 8.697], [1.342, 0.276, 7.183], [5.531, 1.642, 1.505], [3.404, 1.379, 9.217], [2.88, 7.436, 5.314], [5.634, 3.312, 6.202], [4.13, 9.932, 1.191], [4.182, 7.967, 3.427], [6.732, 5.841, 1.507], [0.993, 6.366, 4.359], [10.979, 3.686, 8.705], [3.575, 4.746, 11.378], [7.34, 7.867, 5.281], [5.251, 8.593, 8.282], [4.089, 6.759, 7.283], [7.416, 11.792, 11.721], [11.806, 9.196, 10.089], [5.081, 6.563, 11.853], [11.196, 11.034, 5.486], [10.46, 8.627, 7.287], [4.34, 3.537, 9.623], [0.487, 4.604, 10.611], [3.309, 7.778, 1.09], [1.813, 10.829, 2.622], [5.8, 1.854, 10.307], [7.378, 5.834, 8.835], [2.096, 9.674, 5.616], [8.202, 11.642, 6.649], [3.242, 1.783, 4.195], [6.33, 3.69, 2.302], [6.091, 6.655, 3.68], [8.391, 7.36, 7.285], [2.182, 11.21, 11.272], [5.413, 4.833, 7.936], [11.107, 9.447, 1.877], [0.072, 6.635, 8.274], [11.573, 3.147, 2.72], [4.902, 10.796, 10.264], [4.003, 3.371, 1.324], [9.015, 10.873, 2.397], [7.07, 9.45, 6.957], [3.201, 3.943, 3.406], [11.009, 6.914, 5.72], [3.923, 10.363, 3.636], [0.019, 0.463, 1.165], [3.917, 1.692, 6.373], [10.616, 11.347, 8.426], [5.166, 0.522, 3.65], [6.174, 0.981, 5.881], [2.305, 7.282, 8.669], [10.28, 11.563, 11.299], [9.446, 8.113, 4.433], [1.912, 7.121, 11.037], [5.293, 4.5, 4.251]]}}, "run_times": ["melt and quenches on learned NEPs in LAMMPS, and an anneal on PET-MAD-S 1.6, 6 runs (109 to 115 atoms): 5,605 to 8,294 s each on 4 vCPUs (AMD EPYC).", "r²SCAN+rVV10 relaxation in VASP, 6 runs (109 to 115 atoms): 547 to 1,495 s each on 16 vCPUs (AMD EPYC, Intel Xeon).", "r²SCAN response to a field in VASP, with no result, 2 runs: 112 to 125 s each on 16 vCPUs (AMD EPYC).", "r²SCAN+rVV10 elastic constants in VASP, 6 runs (109 to 115 atoms): 1,072 to 2,529 s each on 16 vCPUs (AMD EPYC).", "HSE06 levels in VASP, 4 runs (109 to 115 atoms): 127 to 873 s each on 16 vCPUs (AMD EPYC).", "r²SCAN optical spectrum in VASP, 4 runs (109 to 115 atoms): 680 to 1,106 s each on 16 vCPUs (AMD EPYC).", "r²SCAN response to a field in VASP, 2 runs (113 to 115 atoms): 2,713 to 2,726 s each on 16 vCPUs (AMD EPYC).", "r²SCAN+rVV10 force constants in VASP, 2 runs (113 to 115 atoms): 722 to 829 s each on 16 vCPUs (AMD EPYC).", "r²SCAN response to a field in VASP (again, by damped steps, as the Born charges had missed their sum rule) (115 atoms): 7,722 s on 16 vCPUs (AMD EPYC)."]}